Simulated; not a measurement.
{"formula": "ScV2Pd9", "space_group": "P4/mmm", "property": "altermagnetism and spin splitting", "method": {"name": "r²SCAN", "program": "dft", "known_error": "Its classing of a given order agreed with a second analysis for all 137 antiferromagnets in our tests, so it is as sure as the calculated order and structure."}, "notes": ["The remaining notes are on the crystal's structure and ground state.", "r²SCAN can give a metal moments that are too large, or that the real one lacks, and can choose the wrong order."], "values": {"is_altermagnet": false, "largest_spin_moment_within_a_sphere_μB": 1.72}, "structure": {"cell": {"a": 3.897, "c": 11.811}, "sites": [["Sc", "1a", 0, 0, 0], ["V", "2g", 0, 0, 0.3332], ["Pd", "1c", 0.5, 0.5, 0], ["Pd", "2e", 0, 0.5, 0.5], ["Pd", "2h", 0.5, 0.5, 0.3364], ["Pd", "4i", 0, 0.5, 0.1736]], "relaxed_in": "r²SCAN", "starting_structure": "a calculated one from the Alexandria database"}, "ground_state": {"method": "r²SCAN", "program": "dft", "energy_above_hull_meV_per_atom": 2, "magnetic_order": "antiferromagnetic"}, "notes_on_the_results": {"notes": ["In the calculated order, spins are opposed in all of the V–V pairs at 3.90 Å and in all at 3.94 Å. The real crystal's pattern can be another.", "It isn't an altermagnet, since a translation takes one spin's atoms to the other's, which makes the two spins' bands the same at every k-point. None of the orders that were searched is one."]}}